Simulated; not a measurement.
{"formula": "C10H14O3", "space_group": "P2_1", "property": "refractive index and optical absorption", "method": {"name": "r²SCAN+rVV10 by independent particles, moved to HSE06's gap, without excitons, local fields, phonons or spin–orbit coupling", "program": "dft", "known_error": "In our tests on three crystals of molecules or rare-gas atoms the refractive index was 6 to 9% too high, partly because their relaxed cells are denser than the measured ones."}, "notes": ["Local fields, which are strong in a molecule or a molecular ion, would lower the index most along its bonds, and can halve the birefringence, though they hardly changed a carbonate's.", "The onsets rest on HSE06's gap, which is too narrow in such crystals, and leave out excitons, which lower a real edge and so take back much of that error, or reverse it. In our two tests, that gap lay 0.3 and 0.4 eV above the measured edge of absorption.", "Coordinates of k are in the reciprocal axes of the conventional cell.", "The remaining notes are on the crystal's structure and ground state.", "In a crystal of molecules, the gap in r²SCAN+rVV10 was typically 35 to 45% narrower than by G₀W₀ in our tests."], "caution": "Some of these results are doubtful; see the notes after them.", "structure": {"cell": {"a": 7.991, "b": 6.658, "c": 8.338, "beta": 103.17}, "sites": [["C", "2a", 0.0352, 0.002, 0.3385], ["C", "2a", 0.1017, 0.5, 0.9666], ["C", "2a", 0.0969, 0.4084, 0.7996], ["C", "2a", 0.2433, 0.4044, 0.097], ["C", "2a", 0.2645, 0.4952, 0.2683], ["C", "2a", 0.4145, 0.3934, 0.3861], ["C", "2a", 0.4094, 0.4185, 0.0406], ["C", "2a", 0.4172, 0.93, 0.6666], ["C", "2a", 0.4094, 0.4317, 0.8686], ["C", "2a", 0.4355, 0.9302, 0.848], ["H", "2a", 0.0231, 0.9768, 0.0034], ["H", "2a", -0.0288, 0.4364, 0.5431], ["H", "2a", -0.0134, 0.6637, 0.6568], ["H", "2a", 0.0772, 0.2458, 0.804], ["H", "2a", 0.1641, 0.977, 0.3186], ["H", "2a", 0.1228, 0.662, 0.9601], ["H", "2a", 0.1456, 0.4759, 0.311], ["H", "2a", 0.2101, 0.2452, 0.1059], ["H", "2a", 0.2889, 0.6568, 0.2627], ["H", "2a", 0.3243, 0.9512, 1.0201], ["H", "2a", 0.3205, 0.817, 0.614], ["H", "2a", 0.3902, 0.2316, 0.3844], ["H", "2a", 0.3613, 0.076, 0.6223], ["H", "2a", 0.4269, 0.4443, 0.5125], ["O", "2a", 0.2879, 0.949, 0.8947], ["O", "2a", 0.262, 0.434, 0.7539], ["O", "2a", 0.4567, 0.9459, 0.184]], "relaxed_in": "r²SCAN+rVV10", "starting_structure": "a measured one from the Crystallography Open Database"}, "values": {"refractive_index_at_long_wavelengths": 1.66, "electronic_permittivity": 2.77, "refractive_index_at_589_nm": 1.69, "refractive_index_at_589_nm_by_polarisation": {"along b": 1.57, "at 37° from c": 1.69, "at 50° from a": 1.81}, "birefringence_at_long_wavelengths": 0.21, "birefringence_at_589_nm": 0.244, "abbe_number": 34, "onset_of_direct_absorption_at_1_per_μm_eV": 4.63, "onset_above_band_gap_eV": 0.03, "onset_of_direct_absorption_at_10_per_μm_eV": 4.68, "direct_absorption_at_589_nm_per_μm": 0, "efficiency_of_an_ideal_solar_cell_0.5_μm_thick_by_direct_absorption_percent": 0.0}, "ground_state": {"method": "r²SCAN+rVV10", "program": "dft", "energy_above_hull_meV_per_atom": 125, "magnetic_order": "none"}, "notes_on_the_results": {"notes": ["Every transition is moved up by 0.88 eV, which makes the least direct gap 4.60 eV, as in HSE06. That is also its band gap.", "The transition across r²SCAN+rVV10's least direct gap, at the zone-boundary point k = (0.5, 0, −0.5), is forbidden or nearly so: its Kane energy 2|p|²/m is under 0.01 eV. The first transition at that point whose mean Kane energy is 1 eV or more lies 0.38 eV higher. But absorption is strong just above that gap, so the transition across the least direct gap doesn't describe the edge.", "Some polarisation reaches 1 per μm at 4.62 eV, but from 5.25 to 6.15 eV none does, and only at 6.56 eV do they all. The first polarisation lies at 37° from c and the last perpendicular to the ab plane, 24° apart. In between, the strongest absorption falls back to 0.00 per μm, at 5.26 eV.", "Up to 12 eV, the mean ε₂, smoothed by 0.1 eV, has peaks of 3.3 at 4.9 eV, 1.2 at 6.4 eV, 0.82 at 7.1 eV and 0.96 at 8.0 eV.", "A weaker band lies below the main absorption, and the onset at 1 per μm may be either's.", "The remaining notes are on the crystal's structure and ground state.", "Its volume ends 9% smaller and its cell's b ends 7% shorter than in the measured structure from which it began. The calculation leaves out thermal and zero-point expansion."]}, "run_times": {"this_property": ["HSE06 single point with band energies (54 atoms, 18 k-points, bands at 6 k-points): 24 s on 16 vCPUs (AMD EPYC).", "r²SCAN+rVV10 single point with independent-particle optics (54 atoms, 48 k-points, 188 bands, k·p interpolation between the k-points): 49 s on 16 vCPUs (AMD EPYC).", "r²SCAN+rVV10 single point with independent-particle optics (54 atoms, 48 k-points, 1 k-point for the optics, 77 empty bands): 36 s on 16 vCPUs (AMD EPYC).", "Together these used 29 vCPU-minutes."]}}